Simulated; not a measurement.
{"formula": "Ca2Sn", "space_group": "Fm-3m", "property": "Bader charges", "method": {"name": "r²SCAN, with Bader's analysis of the density", "program": "our DFT code", "known_error": "In our tests on over 100 crystals, our DFT code's and VASP's mean charges of an element differed by 0.01 e in the median, and by about 0.3 e at most, in perchlorates, where our DFT code's match a calculation with all the electrons."}, "notes": ["A Bader charge is not an oxidation state: in a salt it's usually smaller, and in an alloy it also counts how the atoms share the space.", "Our own script averages the atoms' charges, and gives any maximum of the density on a bond between two like atoms of a non-metal or metalloid to those atoms.", "The values leave out spin–orbit coupling.", "The remaining notes are on the crystal's structure and ground state.", "With spin–orbit coupling a gap in r²SCAN is usually too narrow, so it needn't be nearer the real one than the gap without."], "caution": "The crystal's structure or ground state is in some doubt; see the notes after the results.", "structure": {"cell": {"a": 7.544}, "sites": [["Ca", "8c", 0.25, 0.25, 0.25], ["Sn", "4a", 0, 0, 0]], "relaxed_in": "r²SCAN", "starting_structure": "a calculated one from the Alexandria database"}, "values": {"mean_charges_e": {"Ca": 1.35, "Sn": -2.7}, "mean_basin_volumes_Å3": {"Ca": 18.0, "Sn": 71.4}}, "ground_state": {"method": "r²SCAN", "program": "our DFT code", "energy_above_hull_meV_per_atom": 12, "magnetic_order": "none"}, "notes_on_the_results": {"notes": ["The remaining notes are on the crystal's structure and ground state.", "The crystal lies 12 meV per atom above another structure of this formula, one from the Materials Project in space group Pnma.", "At its size, the gap in r²SCAN is typically 20 to 40% too narrow, by our tests, and can be under half the real one."]}, "run_times": {"this_property": ["Our DFT code, r²SCAN single point with Bader charges (3 atoms, 7×7×7 k-mesh): 4 s on 4 vCPUs (AMD EPYC)."]}}